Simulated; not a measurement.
{"formula": "Ti2Ge", "space_group": "P6_3/mmc", "property": "Bader charges", "method": {"name": "r²SCAN, with Bader's analysis of the density", "program": "our DFT code", "known_error": "In our tests on over 100 crystals, our DFT code's and VASP's mean charges of an element differed by 0.01 e in the median, and by about 0.3 e at most, in perchlorates, where our DFT code's match a calculation with all the electrons."}, "notes": ["Sites are numbered by element in the order of the structure's list, and are given only where an element's atoms differ by 0.05 e or more.", "A Bader charge is not an oxidation state: in a salt it's usually smaller, and in an alloy it also counts how the atoms share the space.", "Our own script averages the atoms' charges, and gives any maximum of the density on a bond between two like atoms of a non-metal or metalloid to those atoms.", "Electrons between the atoms, as in an electride, count as an atom's unless the density has a maximum there."], "caution": "The crystal's structure or ground state is in some doubt; see the notes after the results.", "values": {"mean_charges_e": {"Ti": 0.86, "Ge": -1.73}, "charges_of_unlike_sites_e": {"Ti1": 0.79, "Ti2": 0.93}, "mean_basin_volumes_Å3": {"Ti": 12.2, "Ge": 22.5}}, "structure": {"cell": {"a": 4.496, "c": 5.355}, "sites": [["Ti", "2a", 0, 0, 0], ["Ti", "2c", "1/3", "2/3", 0.25], ["Ge", "2d", "1/3", "2/3", 0.75]], "relaxed_in": "r²SCAN", "starting_structure": "a calculated one from the Alexandria database"}, "ground_state": {"method": "r²SCAN", "program": "our DFT code", "energy_above_hull_meV_per_atom": 63, "magnetic_order": "antiferromagnetic"}, "notes_on_the_results": {"notes": ["The remaining notes are on the crystal's structure and ground state.", "The crystal lies 63 meV per atom above another structure of this formula, one from Alexandria in space group P-62m.", "Only some starts reach its moments, and DFT often gives such a metal moments that the real one lacks, so this one's may not be real."]}, "run_times": {"this_property": ["Our DFT code, r²SCAN single point with Bader charges (12 atoms, 605 k-points, spin-polarised): 24 s on 16 vCPUs (AMD EPYC)."]}}